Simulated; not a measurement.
{"formula": "Sr3IrCu", "space_group": "Pmmn", "property": "plasma frequency and Fermi velocity", "method": {"name": "r²SCAN", "program": "The DFT code and BoltzTraP2 26.3.1", "known_error": "In our tests on 28 metals, its plasma frequencies missed the measured ones by 13% in the median and were mostly too high, most of all in the magnets Fe and FeSn, at 1.7 and 2.6 times the measured."}, "notes": ["BoltzTraP2 interpolated the bands from 825 irreducible k-points. The sums over the Fermi surface are at 300 K, without spin–orbit coupling. The plasma frequency is Drude's, unscreened. All electrons are taken to have one mean free path λ, which isn't calculated. Correlations that make electrons heavier are left out."], "structure": {"origin_choice": 2, "cell": {"a": 4.445, "b": 9.814, "c": 6.97}, "sites": [["Sr", "2a", 0.25, 0.25, 0.2311], ["Sr", "4e", 0.25, 0.0593, 0.7099], ["Ir", "2b", 0.25, 0.75, 0.4583], ["Cu", "2b", 0.25, 0.75, 0.107]], "relaxed_in": "r²SCAN", "starting_structure": "a calculated one from the Alexandria database"}, "values": {"plasma_frequency_eV": 2.4, "rms_fermi_velocity_1e5_m_per_s": 5.03, "resistivity_times_mean_free_path_1e-16_ohm_m2": 45.0, "lowest_plasma_frequency_eV": 1.94, "highest_plasma_frequency_eV": 3.02, "resistivity_times_mean_free_path_along_best_axis_1e-16_ohm_m2": 30.3, "resistivity_times_mean_free_path_along_worst_axis_1e-16_ohm_m2": 60.9}, "ground_state": {"method": "r²SCAN", "program": "dft", "energy_above_hull_meV_per_atom": 72, "magnetic_order": "none"}, "notes_on_the_results": {"notes": ["The plasma frequency is 3.02 eV along c, 2.10 along a and 1.94 along b, with a root mean square of 2.40. On their own k-mesh, these sums have 0.26 states per eV and atom at the Fermi level.", "The resistivity times λ is 30.3 × 10⁻¹⁶ Ω m² along c, 57.8 along a and 60.9 along b, with a harmonic mean of 45.0."]}, "run_times": {"this_property": ["r²SCAN single point with band energies, 7 runs (10 atoms, 144 k-points): from 8 s (bands at 54 k-points) to 34 s (bands at 825 k-points) on 16 vCPUs (AMD EPYC), summing to 2.0 min.", "BoltzTraP2, band interpolation and Boltzmann transport, 4 runs (10 atoms, 5 bands): from 3 s (54 irreducible k-points) to 7 s (825 irreducible k-points) on 4 vCPUs (AMD EPYC), summing to 17 s.", "Together these used 34 vCPU-minutes."]}}